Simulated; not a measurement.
{"formula": "MgAu4Zn2Al", "space_group": "R-3m", "property": "Bader charges", "method": {"name": "r²SCAN, with Bader's analysis of the density", "program": "our DFT code", "known_error": "In our tests on over 100 crystals, our DFT code's and VASP's mean charges of an element differed by 0.01 e in the median, and by about 0.3 e at most, in perchlorates, where our DFT code's match a calculation with all the electrons."}, "notes": ["Sites are numbered by element in the order of the structure's list, and are given only where an element's atoms differ by 0.05 e or more.", "A Bader charge is not an oxidation state: in a salt it's usually smaller, and in an alloy it also counts how the atoms share the space.", "Our own script averages the atoms' charges, and gives any maximum of the density on a bond between two like atoms of a non-metal or metalloid to those atoms.", "Electrons between the atoms, as in an electride, count as an atom's unless the density has a maximum there.", "The values leave out spin–orbit coupling."], "values": {"mean_charges_e": {"Mg": 1.64, "Au": -1.15, "Zn": 0.52, "Al": 1.92}, "charges_of_unlike_sites_e": {"Au1": -1.1, "Au2": -1.2}, "mean_basin_volumes_Å3": {"Mg": 5.5, "Au": 23.2, "Zn": 12.1, "Al": 6.6}}, "structure": {"cell": {"a": 4.5, "c": 22.091}, "sites": [["Mg", "3a", 0, 0, 0], ["Au", "6c", 0, 0, 0.1293], ["Au", "6c", 0, 0, 0.3804], ["Zn", "6c", 0, 0, 0.2549], ["Al", "3b", 0, 0, 0.5]], "relaxed_in": "r²SCAN", "starting_structure": "a calculated one from the Alexandria database"}, "ground_state": {"method": "r²SCAN", "program": "our DFT code", "energy_above_hull_meV_per_atom": 27, "magnetic_order": "none"}, "run_times": {"this_property": ["Our DFT code, r²SCAN single point with Bader charges (8 atoms, 864 k-points): 28 s on 4 vCPUs (AMD EPYC)."]}}